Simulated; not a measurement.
{"material": "amorphous SiO₂/largely crystalline HfO₂ with an oxide layer of 75% Sn and 25% C", "family": "dipole layers between amorphous silica and largely crystalline hafnia", "design": {"dopant": "C", "codopant": "Sn", "share": 75}, "added_cations_1e14_per_cm2": {"C": 1.81, "Sn": 5.44}, "method": "Learned potentials made this structure. NEP89 quenched the two films, and PET-MAD relaxed them, and then, with every mass set to 25 u, melted the middle of the stack at 5000 K, held it at 3200 K for 4.5 ps, cooled it to 1400 K in 9 ps and then to 100 K, and relaxed it. r²SCAN at 500 eV (PAW, Γ point, dipole correction) then relaxed it for up to 12 steps, towards 0.12 eV/Å. Atoms tagged 0 stayed where the potentials put them, and those tagged 2 moved as one body. The undoped stacks' and crystalline oxides' values were calculated beforehand in the DFT code, with the same PAW files. A threshold shift is the vacuum step of a blank, which is the same stack with a layer of HfO₂, less this stack's. In trials with C alone, no chain of bonds joined the silica to the hafnia in 12 of 16 cells. The shift of such a cell is that of two separate faces with the oxide between them, and not of a bonded gate stack. About half of the carbon was free CO₂.", "check_against_measurements": "This method missed its check: for six elements, differences between mean shifts were 0.32 V off, where 0.25 was allowed and predicting no change gives 0.44. That supports a large change's direction, and not its size. The other quantities are unchecked. No measured shift was compared for C. No measured shift was compared for Sn.", "limits": "There is no silicon channel, gate metal or fixed charge, and the layer was put at the interface by hand. The potentials have no explicit long-range electrostatics. PET-MAD's energies favour large dipoles more than r²SCAN's do, so it probably exaggerates differences between layers. The slab's free faces can set its gap. The melt's height is fixed by an assumed volume for each oxide, which the added thickness mostly repeats.", "note": "This is one small glass. Its step scatters from glass to glass by 0.6 to 1.2 V, depending on the layer, so only the mean of many is a prediction. A state's shares are as the DFT code divides it among the atoms, and another division would give other shares.", "zero_of_the_shifts": "The blank only adds HfO₂ to HfO₂, which should shift nothing, yet its vacuum step lies 0.26 ± 0.05 V from that of the stack with no layer, for an unknown cause. So the zero of these shifts is unsure by about that much, and those from the blank were mostly more negative than the measured ones. This layer's mean shift is negative from the blank and positive from the stack with no layer, so the calculation doesn't show which way it moves a threshold.", "threshold_shift_of_all_cells_V": {"mean": -0.036, "standard_error": 0.083, "cells": 109, "mean_from_the_stack_with_no_layer": 0.243}, "r2SCAN": {"vacuum_step_hafnia_less_silica_eV": -1.248, "slab_gap_eV": 2.695, "highest_filled_state_shares": {"O": 0.94, "Si": 0.0, "Hf": 0.05, "Sn": 0.0, "C": 0.0}, "lowest_empty_state_shares": {"O": 0.55, "Si": 0.02, "Hf": 0.06, "Sn": 0.36, "C": 0.0}, "threshold_shift_V": -0.37, "largest_force_left_eV_per_angstrom": 0.092, "dopants": {"C": {"effective_coordination_number": 2.49, "oxygen_bond_angstrom": 1.223, "share_of_its_oxygens_on_Si": 0.0, "share_of_its_oxygens_on_Hf": 0.4}, "Sn": {"effective_coordination_number": 4.59, "oxygen_bond_angstrom": 2.009, "share_of_its_oxygens_on_Si": 0.28, "share_of_its_oxygens_on_Hf": 0.68}}, "Si_O_Si_bridges": 43, "oxygens_on_one_Si": 10, "O_O_bonds": 0}, "structure_from_the_learned_potentials": {"cell_angstrom": [10.5, 10.5, 30.0], "elements": "O O O O O O Si Si O Si Si O Si Si O O O Si O O O O O Si O Si O O O O O O Si O O Si Si Si O Si O O O O Si O O O Si O O Si Si Si O Si O O O Si O Si O O O Si O O O Si O O O Hf O Hf O O Hf O O O O O Hf Hf O O O O O O Hf O Hf O O O O Hf O O O O O O Hf Hf Hf Hf O O Hf O O O Hf Hf O O O Hf O O O Hf Hf Hf O Hf O O O Hf Hf O O Hf O O O O O Hf Sn Sn O O O O Sn O O O O O C Sn O O O O O O Sn C Sn O", "tags": "010010110101110000001111100001100101110110010101000011100010001111111111211221122212122212112112111122211112121122222122212122222121121112112111111111111111111111111111", "positions_angstrom": [[6.141, 8.973, 7.523], [10.392, 3.518, 11.781], [9.391, 1.949, 9.283], [10.166, 5.298, 6.477], [0.984, 7.691, 9.995], [6.963, 2.756, 8.635], [8.333, 3.19, 9.376], [2.199, 8.32, 15.74], [1.742, 6.793, 5.705], [4.2, 8.785, 10.75], [8.683, 5.002, 7.083], [6.466, 1.174, 12.598], [8.866, 3.545, 12.256], [1.769, 8.866, 12.834], [5.403, 3.307, 6.678], [3.148, 7.397, 7.882], [1.824, 9.548, 8.206], [3.17, 6.574, 6.477], [3.683, 3.306, 8.655], [4.172, 9.455, 9.272], [5.183, 9.805, 11.537], [8.752, 0.398, 11.341], [9.358, 6.536, 11.025], [3.84, 3.178, 10.261], [4.668, 7.236, 10.547], [0.199, 6.823, 6.227], [8.494, 9.266, 6.799], [4.538, 7.1, 5.748], [6.724, 8.22, 5.228], [4.74, 1.877, 10.643], [4.061, 1.39, 15.568], [7.877, 6.436, 6.862], [0.592, 8.653, 8.793], [2.337, 3.095, 10.858], [10.077, 9.801, 9.276], [9.026, 0.42, 9.748], [0.428, 6.848, 11.235], [3.64, 7.022, 17.931], [7.638, 0.006, 9.037], [7.964, 6.231, 11.796], [5.569, 9.289, 14.554], [3.407, 5.007, 6.728], [8.854, 4.558, 8.656], [1.373, 5.552, 11.336], [5.357, 8.448, 6.166], [8.718, 2.25, 13.259], [4.016, 9.436, 6.508], [0.99, 10.291, 13.123], [8.147, 7.855, 6.017], [7.968, 3.675, 6.397], [6.979, 1.038, 6.69], [7.304, 10.127, 7.51], [5.012, 0.887, 11.914], [5.326, 5.787, 10.151], [3.132, 8.092, 21.248], [4.506, 4.257, 7.644], [0.11, 7.644, 7.629], [5.345, 5.358, 8.558], [7.41, 7.53, 12.554], [3.329, 9.028, 7.956], [9.567, 7.525, 5.249], [6.842, 2.643, 7.025], [7.959, 3.304, 10.936], [3.562, 7.849, 16.508], [2.8, 8.902, 11.59], [8.037, 0.853, 12.72], [4.529, 4.547, 10.848], [1.018, 7.347, 16.169], [6.852, 5.84, 10.687], [1.426, 4.015, 11.832], [0.594, 7.783, 12.548], [1.614, 9.848, 16.035], [10.375, 3.643, 24.771], [5.359, 10.44, 16.144], [8.666, 5.12, 19.2], [10.373, 10.333, 23.245], [5.124, 9.215, 22.958], [6.934, 5.277, 21.094], [6.838, 9.431, 19.078], [5.123, 6.493, 22.759], [5.124, 3.963, 22.949], [6.871, 3.644, 24.768], [8.635, 10.373, 18.993], [8.623, 9.218, 22.952], [5.306, 1.19, 20.585], [6.873, 5.082, 23.239], [10.376, 6.449, 24.71], [10.371, 1.2, 24.722], [7.013, 9.698, 17.04], [1.622, 9.213, 22.954], [3.349, 0.691, 21.052], [1.768, 3.076, 19.91], [1.622, 7.741, 24.342], [4.886, 3.219, 19.951], [3.272, 4.123, 19.195], [8.624, 3.968, 22.956], [8.224, 7.167, 15.243], [1.552, 1.891, 15.321], [2.198, 7.365, 18.704], [6.922, 3.879, 19.576], [5.131, 1.242, 22.761], [8.623, 6.496, 22.756], [3.37, 8.889, 24.772], [7.032, 10.46, 21.162], [2.55, 8.386, 14.167], [3.474, 2.74, 17.64], [8.693, 1.137, 20.644], [1.623, 2.494, 24.347], [10.296, 3.863, 19.62], [5.123, 7.742, 24.345], [3.109, 5.401, 20.835], [7.109, 7.84, 20.413], [10.376, 5.08, 23.239], [3.374, 6.447, 24.714], [1.628, 6.49, 22.756], [10.372, 8.891, 24.769], [3.373, 10.328, 23.244], [2.515, 0.975, 17.151], [6.873, 6.45, 24.713], [6.874, 8.892, 24.771], [8.624, 1.248, 22.761], [1.444, 1.174, 20.608], [1.625, 3.961, 22.952], [10.421, 5.277, 21.142], [3.375, 3.641, 24.769], [3.374, 5.079, 23.239], [8.622, 7.746, 24.341], [5.125, 2.496, 24.343], [3.376, 1.199, 24.714], [0.229, 6.749, 17.882], [1.619, 1.241, 22.764], [5.096, 9.62, 20.045], [10.294, 7.436, 19.832], [6.874, 10.334, 23.246], [8.055, 1.132, 17.443], [10.383, 10.438, 21.162], [3.971, 10.24, 17.515], [8.624, 2.495, 24.348], [6.533, 1.68, 16.158], [10.208, 2.439, 20.991], [6.878, 1.201, 24.721], [8.712, 2.563, 18.823], [7.09, 2.442, 20.923], [1.714, 6.848, 20.702], [5.019, 7.754, 20.853], [0.292, 0.43, 14.829], [1.315, 0.773, 18.663], [9.388, 5.773, 16.475], [5.689, 6.434, 14.735], [0.992, 5.026, 18.487], [5.121, 3.173, 16.482], [3.956, 6.188, 13.215], [6.292, 0.996, 18.767], [8.831, 7.685, 17.375], [6.329, 4.066, 17.692], [1.976, 3.881, 13.323], [8.766, 6.872, 16.376], [7.29, 8.542, 14.185], [3.773, 1.164, 12.899], [4.952, 7.372, 18.836], [4.435, 3.898, 14.813], [9.493, 0.843, 16.154], [3.684, 5.431, 17.71], [8.316, 4.972, 12.809], [8.616, 6.502, 20.664], [4.805, 6.284, 13.993], [3.128, 2.542, 14.155], [8.414, 10.192, 13.828]]}, "structure_after_r2SCAN": {"cell_angstrom": [10.5, 10.5, 30.0], "elements": "O O O O O O Si Si O Si Si O Si Si O O O Si O O O O O Si O Si O O O O O O Si O O Si Si Si O Si O O O O Si O O O Si O O Si Si Si O Si O O O Si O Si O O O Si O O O Si O O O Hf O Hf O O Hf O O O O O Hf Hf O O O O O O Hf O Hf O O O O Hf O O O O O O Hf Hf Hf Hf O O Hf O O O Hf Hf O O O Hf O O O Hf Hf Hf O Hf O O O Hf Hf O O Hf O O O O O Hf Sn Sn O O O O Sn O O O O O C Sn O O O O O O Sn C Sn O", "tags": "010010110101110000001111100001100101110110010101000011100010001111111111211221122212122212112112111122211112121122222122212122222121121112112111111111111111111111111111", "positions_angstrom": [[6.141, 8.973, 7.523], [10.515, 3.584, 11.944], [9.391, 1.949, 9.283], [10.166, 5.298, 6.477], [1.016, 7.71, 10.012], [6.963, 2.756, 8.635], [8.344, 3.19, 9.376], [2.546, 8.336, 15.861], [1.742, 6.793, 5.705], [4.264, 8.8, 10.76], [8.683, 5.002, 7.083], [6.567, 1.181, 12.609], [8.954, 3.56, 12.294], [1.927, 8.828, 12.953], [5.403, 3.307, 6.678], [3.148, 7.397, 7.882], [1.824, 9.548, 8.206], [3.17, 6.574, 6.477], [3.683, 3.306, 8.655], [4.172, 9.455, 9.272], [5.233, 9.847, 11.531], [8.813, 0.391, 11.348], [9.473, 6.503, 11.089], [3.882, 3.192, 10.27], [4.75, 7.258, 10.54], [0.199, 6.823, 6.227], [8.494, 9.266, 6.799], [4.538, 7.1, 5.748], [6.724, 8.22, 5.228], [4.791, 1.9, 10.666], [4.48, 1.492, 15.668], [7.877, 6.436, 6.862], [0.592, 8.653, 8.793], [2.393, 3.128, 10.896], [10.077, 9.801, 9.276], [9.032, 0.418, 9.75], [0.536, 6.87, 11.294], [3.974, 7.146, 18.114], [7.638, 0.006, 9.037], [8.042, 6.212, 11.795], [5.932, 9.227, 14.736], [3.407, 5.007, 6.728], [8.854, 4.558, 8.656], [1.51, 5.594, 11.442], [5.357, 8.448, 6.166], [8.784, 2.267, 13.268], [4.016, 9.436, 6.508], [1.198, 10.263, 13.329], [8.147, 7.855, 6.017], [7.968, 3.675, 6.397], [6.979, 1.038, 6.69], [7.304, 10.127, 7.51], [5.104, 0.923, 11.94], [5.387, 5.8, 10.152], [3.513, 8.235, 21.448], [4.506, 4.257, 7.644], [0.11, 7.644, 7.629], [5.345, 5.358, 8.558], [7.499, 7.516, 12.562], [3.329, 9.028, 7.956], [9.567, 7.525, 5.249], [6.842, 2.643, 7.025], [8.073, 3.334, 10.948], [3.896, 7.886, 16.642], [2.9, 8.872, 11.663], [8.142, 0.856, 12.748], [4.594, 4.556, 10.848], [1.333, 7.45, 16.371], [6.925, 5.854, 10.672], [1.564, 4.05, 11.941], [0.708, 7.81, 12.61], [2.094, 9.91, 16.178], [10.76, 3.854, 24.984], [5.83, 10.561, 16.178], [9.048, 5.346, 19.374], [10.758, 10.545, 23.459], [5.509, 9.427, 23.171], [7.325, 5.474, 21.283], [7.207, 9.693, 19.272], [5.508, 6.705, 22.972], [5.509, 4.175, 23.162], [7.256, 3.856, 24.981], [9.024, 10.596, 19.189], [9.008, 9.43, 23.166], [5.692, 1.411, 20.816], [7.258, 5.294, 23.452], [10.761, 6.661, 24.924], [10.756, 1.412, 24.936], [7.417, 9.949, 17.251], [2.007, 9.425, 23.167], [3.741, 0.902, 21.296], [2.101, 3.161, 19.966], [2.008, 7.953, 24.556], [5.263, 3.406, 20.168], [3.637, 4.238, 19.369], [9.009, 4.18, 23.17], [8.766, 7.2, 15.182], [1.959, 1.97, 15.547], [2.534, 7.491, 18.881], [7.305, 4.059, 19.751], [5.516, 1.454, 22.975], [9.008, 6.707, 22.969], [3.755, 9.101, 24.986], [7.416, 10.669, 21.368], [2.748, 8.306, 14.255], [3.91, 2.8, 17.839], [9.077, 1.345, 20.861], [2.008, 2.706, 24.56], [10.667, 4.049, 19.837], [5.508, 7.954, 24.558], [3.409, 5.522, 20.992], [7.469, 8.047, 20.567], [10.761, 5.292, 23.452], [3.759, 6.658, 24.928], [2.013, 6.702, 22.97], [10.757, 9.102, 24.983], [3.758, 10.539, 23.458], [3.023, 0.999, 17.348], [7.258, 6.662, 24.927], [7.259, 9.103, 24.984], [9.01, 1.46, 22.975], [1.84, 1.311, 20.797], [2.01, 4.173, 23.166], [10.804, 5.481, 21.345], [3.76, 3.852, 24.983], [3.759, 5.291, 23.453], [9.008, 7.957, 24.554], [5.51, 2.708, 24.557], [3.761, 1.41, 24.927], [0.518, 6.872, 18.071], [2.005, 1.453, 22.978], [5.46, 9.848, 20.253], [10.625, 7.622, 20.007], [7.259, 10.545, 23.46], [8.454, 1.335, 17.623], [10.757, 10.628, 21.367], [4.527, 10.301, 17.608], [9.009, 2.707, 24.561], [6.951, 1.855, 16.303], [10.613, 2.624, 21.204], [7.263, 1.412, 24.935], [9.098, 2.779, 19.018], [7.484, 2.672, 21.14], [2.078, 7.008, 20.892], [5.39, 7.982, 21.018], [0.74, 0.49, 15.07], [1.898, 0.72, 18.891], [9.752, 5.822, 16.595], [6.095, 6.402, 14.951], [1.331, 5.17, 18.651], [5.505, 3.275, 16.641], [4.46, 6.2, 13.313], [6.707, 1.251, 18.995], [9.181, 7.804, 17.336], [6.673, 4.211, 17.868], [2.22, 3.882, 13.394], [9.188, 6.932, 16.389], [7.615, 8.481, 14.217], [3.936, 1.251, 13.001], [5.267, 7.544, 19.024], [4.705, 4.023, 15.018], [9.844, 0.95, 16.279], [4.047, 5.55, 17.917], [8.34, 4.967, 12.834], [8.97, 6.704, 20.868], [5.252, 6.261, 14.15], [3.448, 2.655, 14.306], [8.531, 10.216, 13.855]]}, "run_times": ["melt and quench of 2 cells with the learned potential PET-MAD, 64 runs (168 atoms): 2,251 to 5,944 s each on 4 vCPUs (AMD EPYC, Intel Xeon).", "r²SCAN relaxation, 119 runs (168 atoms): 182 to 920 s each on 16 vCPUs (AMD EPYC, Intel Xeon).", "HSE06 single point, 4 runs (168 atoms): 528 to 928 s each on 16 vCPUs (AMD EPYC, Intel Xeon)."]}